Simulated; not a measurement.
{"formula": "Li2SnSe3", "space_group": "Cc", "property": "point defect", "of": {"defect": "N on Se's site", "site": ["Se", "4a", 0.4575, 0.0797, 0.3828]}, "method": {"name": "r²SCAN+rVV10 supercell at one k-point, searched from several starting structures in PBEsol, corrected for its size, and set against HSE06's band edges", "program": "VASP 6.6.1, with our DFT code for the band edges and the permittivity, and pydefect 0.10.1 for the correction", "known_error": "Twenty-four acceptors' levels were 0.26 eV from measured ones on average, and mostly too deep; formation energies were 0.5 eV off for Schottky and Frenkel pairs, nearly all in halides, and a like calculation of neutral oxygen vacancies was 0.8 eV off."}, "notes": ["Only the nearest neighbours are listed, so longer bonds may be left out.", "The remaining notes are on the crystal's structure and ground state.", "The gap in r²SCAN+rVV10 is typically 20 to 30% too narrow, by our tests."], "caution": "Some of these results are doubtful; see the notes after them.", "values": {"stable_charges": null, "transition_levels": null, "formation_energy_with_fermi_level_at_valence_band_top_eV": null, "formation_energy_with_fermi_level_in_mid_gap_eV": null}, "structure": {"cell": {"a": 12.522, "b": 7.21, "c": 7.826, "beta": 120.98}, "sites": [["Li", "4a", 0, 0.0658, 0], ["Li", "4a", 0.1739, 0.4123, 0.5264], ["Sn", "4a", 0.3172, 0.0852, -0.0068], ["Se", "4a", 0.1235, 0.0972, 0.3746], ["Se", "4a", 0.2921, 0.4174, 0.897], ["Se", "4a", 0.4575, 0.0797, 0.3828]], "relaxed_in": "r²SCAN+rVV10", "starting_structure": "a measured one from the Crystallography Open Database"}, "ground_state": {"method": "r²SCAN+rVV10", "program": "our DFT code", "energy_above_hull_meV_per_atom": 0, "magnetic_order": "none"}, "notes_on_the_results": {"notes": ["Charges from +1 to −1 were calculated, in a supercell of 48 atoms whose images lie 10.6 Å apart. There, at one mean-value k-point, away from Γ, VASP relaxed eleven defect structures with PBEsol, and then, with r²SCAN+rVV10, the best at each charge that the defect held. A relaxation stops, often at its first step in the second functional, once it is predicted to gain under 4 meV more in the first or 8 meV in the second, and that gain is counted. One that runs out of steps may have up to 50 meV left. The size correction (after Kumagai and Oba) uses a static permittivity of 7.1 to 9.6 by axis. Of three sites it is on the one that is lowest at a charge of −1, by 0.46 and 0.49 eV in PBEsol. Its other charges were started only there, and on another site its levels may differ.", "The band edges are HSE06's, by our DFT code, 2.2 eV apart. Aligned by the mean electrostatic potential, HSE06's valence-band top lies 0.32 eV below r²SCAN+rVV10's, and its conduction-band bottom 0.21 eV above r²SCAN+rVV10's, whose gap is 1.68 eV with the supercell's settings. These values leave out spin–orbit coupling, which narrows the ground state's gap by 0.07 eV. Unless it is said below, a deep level stays put while those edges move, so its depth changes by that edge's shift.", "The defect's levels aren't settled, since at a charge of +1 the whole cell rearranged. Started from the same rearrangement, the perfect supercell gains nothing that matters in PBEsol, so the rearrangement is the defect's own, and reaches too far for this cell.", "The study goes on without counting those runs of the defect, so none of the numbers below is settled. As the Fermi level rises through the gap, the defect's charge goes from 0 to −1. (0/−1) lies 0.68 eV above the valence-band top and 1.53 eV below the conduction-band bottom: its hole traps itself on a pair of Se that were 3.98 Å apart. That comes from the closed shell's own orbital, counted from the band edge, which avoids the self-interaction that spreads such a carrier. This level moves with that edge, so HSE06's shift is no part of its depth.", "At a charge of −1, it has 2 Sn at 2.07 Å and 2 Li at 2.08 to 2.13 Å, where Se had 2 Sn at 2.62 Å and 2 Li at 2.63 to 2.67 Å, and lies 0.3 Å off the site, and 2 Li atoms have moved 0.7 Å towards the defect's site. At a charge of 0 the defect has the trapped hole. It is shared by two Se, which close from 3.98 to 3.28 Å and hold 43% and 38% of its orbital.", "Formation energy, not settled: 2.95 eV with the Fermi level in mid-gap (3.37 eV at the valence-band top and 1.84 eV at the conduction-band bottom), under the conditions of growth that favour the defect most, with chemical potentials, counted from the elements at 0 K, of −1.03 eV for N and −0.46 eV for Se, in equilibrium with N₂ gas at 1000 K and 1 bar, solid Li₄SnSe₄ from the Materials Project and solid SnSe from the Materials Project.", "At a charge of 0 the defect can capture an electron from the conduction-band bottom, which frees 1.53 eV. Its luminescence isn't settled, since its levels aren't, so these numbers are only for information. The atoms then move, by 7.5 amu^½ Å in mass-weighted distance, and give 0.77 eV to phonons, so the emission peaks at 0.75 eV. Of that relaxation, 0.12 eV is the correction for the cell's size, mostly for the ions' polarisation beyond it. The motion and its forces are only those within the cell. By the forces that set off that motion, the phonons' mean energy is 23 meV, and so the Huang–Rhys factor is 34. That makes the band 0.31 eV wide at half its height in the cold, and 0.49 eV at 300 K. The two states' parabolas cross 0.18 eV up, which is the classical barrier to capture without light. Any error in HSE06's gap passes into these energies.", "At a charge of +1 at least one starting structure didn't settle, or rearranged the whole cell, and is left out.", "These further numbers aren't settled. A state at a charge of +1 isn't counted, since the whole cell rearranged. If it is counted, then by r²SCAN+rVV10's own states, at +1, 0 and −1, without the trapped one, (+1/0) lies 0.07 eV above the valence-band top. A carrier in a wide orbital is counted from its band edge there, and moves with it from r²SCAN to HSE06. The energy of so spread a hole depends on the cell. At its one k-point, the perfect crystal's highest filled level lies 0.09 eV below the valence-band top."]}, "run_times": {"this_property": ["Our DFT code, r²SCAN single point, 2 runs (12 atoms): 12 s (36 k-points) and 18 s (5×5×5 k-mesh) on 4 vCPUs (AMD EPYC 9R45).", "Our DFT code, r²SCAN single point with band energies, 3 runs (12 atoms): from 23 s (36 k-points, bands at 5 k-points) to 43 s (36 k-points, bands at 75 k-points) on 4 vCPUs (Intel Xeon), summing to 99 s.", "Our DFT code, HSE06 single point (12 atoms, 36 k-points): 84 s on 16 vCPUs (Intel Xeon).", "Our DFT code, r²SCAN DFPT Γ-point phonons, permittivity and Born charges with their ground state (12 atoms, 48 k-points, further k-points of its own for the field's response): 95 s on 16 vCPUs (AMD EPYC).", "pydefect, finite-size charge corrections, 22 runs: 1 to 2 s each on 4 vCPUs (AMD EPYC), summing to 31 s.", "Its runs, timed or not, include those on the perfect crystal, and any on an element, but not those behind its hull of competing phases."]}}